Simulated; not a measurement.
{"formula": "BiInO3", "space_group": "Pna2_1", "property": "point defect", "of": {"defect": "interstitial O"}, "method": {"name": "HSE06 supercell at one k-point, with the atoms held where r²SCAN left them after a search in PBEsol, and corrected for its size", "program": "VASP 6.6.1, with our DFT code for the band gap and the permittivities, and pydefect 0.10.1 for the correction", "known_error": "This sort of defect wasn't checked systematically, but donors' levels deeper than 0.1 eV were 0.3 eV from measured ones on average, and anion vacancies' 0.5 eV."}, "notes": ["Charges from +4 to −2 were calculated, in a supercell of 80 atoms whose images lie 11.2 Å apart. There, at one mean-value k-point, away from Γ, VASP relaxed 24 defect structures with PBEsol, and then, with r²SCAN, the best at each charge that the defect held. A relaxation stops, often at its first step in the second functional, once it is predicted to gain under 4 meV more in the first or 8 meV in the second, and that gain is counted. One that runs out of steps may have up to 50 meV left. The size correction (after Kumagai and Oba) uses a static permittivity of 18 to 79 by axis.", "Only its likeliest places were calculated, so a lower one may have been missed. Only the nearest neighbours are listed, so longer bonds may be left out.", "In such a compound of Bi, HSE06's gap may be too wide as well as too narrow, and the levels' depths err with it.", "The remaining notes are on the crystal's structure and ground state.", "With spin–orbit coupling a gap in r²SCAN is usually too narrow, so it needn't be nearer the real one than the gap without."], "caution": "Some of these results are doubtful; see the notes after them.", "values": {"host_band_gap_eV": 4.18, "stable_charges": null, "transition_levels": [{"charges": "+4/0", "above_valence_band_eV": null, "below_conduction_band_eV": null}, {"charges": "0/-2", "above_valence_band_eV": 1.54, "below_conduction_band_eV": 2.63}]}, "structure": {"cell": {"a": 5.965, "b": 5.624, "c": 8.436}, "sites": [["Bi", "4a", 0.062, 0.0049, 0], ["In", "4a", 0.0023, 0.5023, 0.2208], ["O", "4a", 0.0457, 0.611, 0.4619], ["O", "4a", 0.1671, 0.163, 0.2254], ["O", "4a", 0.2045, 0.197, 0.6427]], "relaxed_in": "r²SCAN", "starting_structure": "a calculated one from the Materials Project"}, "ground_state": {"method": "r²SCAN", "program": "our DFT code", "energy_above_hull_meV_per_atom": 29, "magnetic_order": "none"}, "notes_on_the_results": {"notes": ["VASP then ran HSE06 on eight of the defect's structures and on the perfect cell, with the atoms held. Those are the states that were stable in r²SCAN or might become so, and the hybrid hasn't tested any other charge. The valence-band top is the perfect cell's highest level, moved by r²SCAN's step from its k-point to the true top, and the gap of 4.2 eV is HSE06's by our DFT code. These values leave out spin–orbit coupling, which narrows the ground state's gap by 0.41 eV.", "The study in r²SCAN has these doubts. The closed shell at a charge of +2 came out unstable beside a stable open one, from whose structure it wasn't started. So a lower form or spin of it may have been missed, and its energy and levels aren't settled. The hybrid ran only on its structures, so a level beside a charge of +2 isn't settled here either.", "As the Fermi level rises through the gap, the defect's charge seems to go from +4 to 0, then −2. (+4/0) isn't settled, and came out 0.74 eV above the valence-band top and 3.43 eV below the conduction-band bottom. It takes more than one electron at once (negative U), and there the charge +3 lies 0.31 eV higher, +2 lies 0.21 eV higher and +1 lies 0.10 eV higher. (0/−2) lies 1.54 eV above the valence-band top and 2.63 eV below the conduction-band bottom. It takes more than one electron at once (negative U), and there the charge −1 lies 0.55 eV higher.", "Counting from the valence-band top, the study from r²SCAN's energies, in the same gap, has (+4/+1) at 0.84 eV; (+1/0) at 0.85 eV; (0/−2) at 1.43 eV. Not all of that study's levels are settled.", "At a charge of −2, it has 2 Bi at 2.20 to 2.35 Å, 2 In at 2.25 Å and 3 O at 2.45 to 2.53 Å, and one O atom has moved 0.9 Å away from it. At a charge of 0, it has 1 O at 1.48 Å, and one O atom has moved 0.8 Å away from it. At a charge of +4, it has 1 O at 1.47 Å.", "At a charge of +2, HSE06 leaves a force of 1.2 eV/Å, net of any in the perfect cell, on an atom of a localised state that misses being stable by 0.21 eV, so that state might gain up to some tenths of an eV by relaxing.", "The remaining notes are on the crystal's structure and ground state.", "Without spin–orbit coupling, a wide gap in r²SCAN of an oxide of Bi is typically within about 10% of the measured edge of absorption."]}, "run_times": {"this_property": ["Our DFT code, r²SCAN single point (20 atoms, 36 k-points): 16 s on 4 vCPUs (AMD EPYC).", "Our DFT code, HSE06 single point with band energies (20 atoms, 24 k-points, bands at 7 k-points): 2.0 min on 16 vCPUs (AMD EPYC).", "Our DFT code, r²SCAN single point with band energies (20 atoms, 64 k-points, bands at 4 k-points): 19 s on 4 vCPUs (AMD EPYC).", "Our DFT code, r²SCAN DFPT Γ-point phonons, permittivity and Born charges with their ground state (20 atoms, 36 k-points, further k-points of its own for the field's response): 62 s on 16 vCPUs (AMD EPYC).", "pydefect, finite-size charge corrections, 41 runs: 2 to 4 s each on 4 vCPUs (AMD EPYC), summing to 98 s.", "Its runs, timed or not, include those on the perfect crystal, and the semilocal search for the defect's structures."]}}